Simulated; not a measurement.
{"formula": "CaPtCuAl5", "space_group": "Imm2", "property": "Bader charges", "method": {"name": "r²SCAN, with Bader's analysis of the density", "program": "our DFT code", "known_error": "In our tests on over 100 crystals, our DFT code's and VASP's mean charges of an element differed by 0.01 e in the median, and by about 0.3 e at most, in perchlorates, where our DFT code's match a calculation with all the electrons."}, "notes": ["Sites are numbered by element in the order of the structure's list, and are given only where an element's atoms differ by 0.05 e or more.", "A Bader charge is not an oxidation state: in a salt it's usually smaller, and in an alloy it also counts how the atoms share the space.", "Our own script averages the atoms' charges, and gives any maximum of the density on a bond between two like atoms of a non-metal or metalloid to those atoms.", "Electrons between the atoms, as in an electride, count as an atom's unless the density has a maximum there.", "The values leave out spin–orbit coupling."], "values": {"mean_charges_e": {"Ca": 1.41, "Pt": -4.28, "Cu": -2.93, "Al": 1.16}, "charges_of_unlike_sites_e": {"Al1": 1.18, "Al2": 1.06, "Al3": 1.25}, "mean_basin_volumes_Å3": {"Ca": 14.3, "Pt": 38.6, "Cu": 28.6, "Al": 12.0}}, "structure": {"cell": {"a": 3.984, "b": 7.336, "c": 9.687}, "sites": [["Ca", "2a", 0, 0, 0], ["Pt", "2b", 0, 0.5, 0.242], ["Cu", "2b", 0, 0.5, 0.7487], ["Al", "2b", 0, 0.5, 0.9919], ["Al", "4d", 0, 0.186, 0.3447], ["Al", "4d", 0, 0.1903, 0.6527]], "relaxed_in": "r²SCAN", "starting_structure": "a calculated one from the Open Quantum Materials Database"}, "ground_state": {"method": "r²SCAN", "program": "our DFT code", "energy_above_hull_meV_per_atom": 40, "magnetic_order": "none"}, "run_times": {"this_property": ["Our DFT code, r²SCAN single point with Bader charges (8 atoms, 640 k-points): 31 s on 4 vCPUs (AMD EPYC)."]}}